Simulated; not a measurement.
{"series": "β-Hydride elimination from tBu in M(tBu)3, in the gas", "what_changes": "the central atom, M", "about": "These values are gathered from the members' own records, and the series may have further members that aren't given here. A pair of members is compared in the methods that have both. The methods disagree on it if two put it in opposite orders, each by more than any stated margin, and it's otherwise too close to tell if one is within that margin. Signs are counted likewise. A percentage is null where the mean size is within the margin. Agreement between methods doesn't show that they're right.", "quantities": [{"quantity": "the reaction's enthalpy at 298 K, in kJ/mol", "methods_and_checks": ["Single points, in Gaussian bases, on PBE0-D3(BJ) structures, with shared vibrational and spin–orbit terms. CCSD(T) is in a triple-zeta basis, with MP2's correction to quadruple zeta. A member may never have been made. The check that follows covers only the members that are marked as within it. On 16 measured enthalpies of reductive elimination (of H2, CH4, SiH4 or a halogen, mostly from groups 13 and 14), ωB97M-V is off by a mean of 11 kJ/mol (3.7%), and passes the marks that were set beforehand."], "members": [{"member": "Sc(tBu)3", "ωB97M-V": 87.5, "PBE0-D3(BJ)": 104.6, "r²SCAN-D4": 103.2, "ωB97M(2)": 92.7, "CCSD(T)": 93.0}, {"member": "Y(tBu)3", "ωB97M-V": 89.2, "PBE0-D3(BJ)": 101.6, "r²SCAN-D4": 97.6, "ωB97M(2)": 92.7, "CCSD(T)": 93.1}, {"member": "La(tBu)3", "ωB97M-V": 95.5, "PBE0-D3(BJ)": 108.5, "r²SCAN-D4": 104.2, "ωB97M(2)": 99.4, "CCSD(T)": 97.2}, {"member": "B(tBu)3", "ωB97M-V": 34.7, "PBE0-D3(BJ)": 38.5, "r²SCAN-D4": 28.2, "ωB97M(2)": 35.7, "CCSD(T)": 37.1}, {"member": "Al(tBu)3", "ωB97M-V": 81.8, "PBE0-D3(BJ)": 89.3, "r²SCAN-D4": 79.9, "ωB97M(2)": 81.4, "CCSD(T)": 80.3}, {"member": "Ga(tBu)3", "ωB97M-V": 74.1, "PBE0-D3(BJ)": 81.4, "r²SCAN-D4": 72.0, "ωB97M(2)": 77.1, "CCSD(T)": 78.0}, {"member": "In(tBu)3", "ωB97M-V": 69.5, "PBE0-D3(BJ)": 78.4, "r²SCAN-D4": 70.1, "ωB97M(2)": 74.4, "CCSD(T)": 75.6}, {"member": "P(tBu)3", "ωB97M-V": 37.4, "PBE0-D3(BJ)": 42.2, "r²SCAN-D4": 31.8, "ωB97M(2)": 39.4, "CCSD(T)": 39.3}, {"member": "Sb(tBu)3", "ωB97M-V": 68.0, "PBE0-D3(BJ)": 74.8, "r²SCAN-D4": 64.4, "ωB97M(2)": 72.0, "CCSD(T)": 72.2}, {"member": "Bi(tBu)3", "ωB97M-V": 71.7, "PBE0-D3(BJ)": 79.7, "r²SCAN-D4": 70.9, "ωB97M(2)": 77.3, "CCSD(T)": 77.5}], "agreement": {"margin": 4.0, "all methods": {"on_each_member's_sign": {"agree": 10, "disagree": 0}, "on_each_pair's_order": {"agree": 35, "disagree": 0, "too_close_to_tell": 10}}, "PBE0-D3(BJ) against ωB97M-V": {"on_each_member's_sign": {"agree": 10, "disagree": 0}, "on_each_pair's_order": {"agree": 37, "disagree": 0, "too_close_to_tell": 8}, "mean_difference": 8.96, "mean_absolute_difference_as_percent_of_the_mean_size": 12.6, "mean_absolute_difference_in_changes_between_members_as_percent_of_their_mean_size": 20.1}, "r²SCAN-D4 against ωB97M-V": {"on_each_member's_sign": {"agree": 10, "disagree": 0}, "on_each_pair's_order": {"agree": 37, "disagree": 0, "too_close_to_tell": 8}, "mean_difference": 1.29, "mean_absolute_difference_as_percent_of_the_mean_size": 7.6, "mean_absolute_difference_in_changes_between_members_as_percent_of_their_mean_size": 35.3}, "ωB97M(2) against ωB97M-V": {"on_each_member's_sign": {"agree": 10, "disagree": 0}, "on_each_pair's_order": {"agree": 38, "disagree": 0, "too_close_to_tell": 7}, "mean_difference": 3.27, "mean_absolute_difference_as_percent_of_the_mean_size": 4.7, "mean_absolute_difference_in_changes_between_members_as_percent_of_their_mean_size": 9.7}, "CCSD(T) against ωB97M-V": {"on_each_member's_sign": {"agree": 10, "disagree": 0}, "on_each_pair's_order": {"agree": 36, "disagree": 0, "too_close_to_tell": 9}, "mean_difference": 3.39, "mean_absolute_difference_as_percent_of_the_mean_size": 5.2, "mean_absolute_difference_in_changes_between_members_as_percent_of_their_mean_size": 11.5}}}, {"quantity": "the saddle point's enthalpy over the separate reactants at 298 K, in kJ/mol", "methods_and_checks": ["Single points, in Gaussian bases, on PBE0-D3(BJ) structures, with shared vibrational and spin–orbit terms. CCSD(T) is in a triple-zeta basis, with MP2's correction to quadruple zeta. A member may never have been made. The check that follows covers only the members that are marked as within it. A check on 9 measured activation energies (of β-hydride elimination from alkyls of B, Al and Ga, and of the decay of SiH4, Si2H6 and GeH4) missed its marks, as only 5 gave a saddle in PBE0. With ωB97M-V added for such saddles, 9 of the same cases give one, and ωB97M-V is off by a mean of 10 kJ/mol (6.3%), and most on Si2H6, whose saddle lies under its products. Its changes between like molecules are 83% off, and too few are clear for a verdict."], "members": [{"member": "Sc(tBu)3", "note": "In enthalpy the saddle lies below the separate products, so parting those takes more than this barrier.", "ωB97M-V": 69.4, "PBE0-D3(BJ)": 71.6, "r²SCAN-D4": 65.1, "ωB97M(2)": 71.7, "CCSD(T)": 68.7}, {"member": "Y(tBu)3", "note": "In enthalpy the saddle lies below the separate products, so parting those takes more than this barrier.", "ωB97M-V": 55.1, "PBE0-D3(BJ)": 52.0, "r²SCAN-D4": 43.1, "ωB97M(2)": 55.9, "CCSD(T)": 53.3}, {"member": "La(tBu)3", "note": "In enthalpy the saddle lies below the separate products, so parting those takes more than this barrier.", "ωB97M-V": 48.5, "PBE0-D3(BJ)": 54.3, "r²SCAN-D4": 46.5, "ωB97M(2)": 48.3, "CCSD(T)": 44.6}, {"member": "B(tBu)3", "note": "It's within the check.", "ωB97M-V": 125.0, "PBE0-D3(BJ)": 116.6, "r²SCAN-D4": 111.7, "ωB97M(2)": 127.2, "CCSD(T)": 127.9}, {"member": "Al(tBu)3", "note": "It's within the check.", "ωB97M-V": 126.2, "PBE0-D3(BJ)": 117.2, "r²SCAN-D4": 104.9, "ωB97M(2)": 130.5, "CCSD(T)": 128.0}, {"member": "Ga(tBu)3", "note": "It's within the check.", "ωB97M-V": 145.7, "PBE0-D3(BJ)": 138.4, "r²SCAN-D4": 125.5, "ωB97M(2)": 146.2, "CCSD(T)": 143.9}, {"member": "In(tBu)3", "ωB97M-V": 150.5, "PBE0-D3(BJ)": 144.3, "r²SCAN-D4": 131.6, "ωB97M(2)": 151.2, "CCSD(T)": 150.1}, {"member": "P(tBu)3", "ωB97M-V": 287.1, "PBE0-D3(BJ)": 261.6, "r²SCAN-D4": 250.3, "ωB97M(2)": 284.0, "CCSD(T)": 279.6}], "agreement": {"margin": 4.0, "all methods": {"on_each_member's_sign": {"agree": 8, "disagree": 0}, "on_each_pair's_order": {"agree": 26, "disagree": 0, "too_close_to_tell": 2}}, "PBE0-D3(BJ) against ωB97M-V": {"on_each_member's_sign": {"agree": 8, "disagree": 0}, "on_each_pair's_order": {"agree": 26, "disagree": 0, "too_close_to_tell": 2}, "mean_difference": -6.44, "mean_absolute_difference_as_percent_of_the_mean_size": 6.7, "mean_absolute_difference_in_changes_between_members_as_percent_of_their_mean_size": 12.3}, "r²SCAN-D4 against ωB97M-V": {"on_each_member's_sign": {"agree": 8, "disagree": 0}, "on_each_pair's_order": {"agree": 26, "disagree": 0, "too_close_to_tell": 2}, "mean_difference": -16.1, "mean_absolute_difference_as_percent_of_the_mean_size": 12.8, "mean_absolute_difference_in_changes_between_members_as_percent_of_their_mean_size": 15.1}, "ωB97M(2) against ωB97M-V": {"on_each_member's_sign": {"agree": 8, "disagree": 0}, "on_each_pair's_order": {"agree": 27, "disagree": 0, "too_close_to_tell": 1}, "mean_difference": 0.937, "mean_absolute_difference_as_percent_of_the_mean_size": 1.4, "mean_absolute_difference_in_changes_between_members_as_percent_of_their_mean_size": 2.9}, "CCSD(T) against ωB97M-V": {"on_each_member's_sign": {"agree": 8, "disagree": 0}, "on_each_pair's_order": {"agree": 27, "disagree": 0, "too_close_to_tell": 1}, "mean_difference": -1.42, "mean_absolute_difference_as_percent_of_the_mean_size": 2.1, "mean_absolute_difference_in_changes_between_members_as_percent_of_their_mean_size": 4.5}}}]}